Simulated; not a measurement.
{"material": "I4₁/amd ZrSiO₄(110) on Pm-3m RuAl(100)", "what": "A dielectric film's permittivity, and the inverse capacitance of its ideal interface, calculated in r²SCAN+rVV10", "check_against_measurements": "The interface capacitance from this method failed its check against measurements, so it is only an ideal, abrupt interface's and shouldn't be taken for a real device's. On six measured capacitors it did worse than guessing, being about 60 m²/F too low for two of amorphous Al₂O₃, for which sapphire stood in, and from 7 too low to 9 too high for the others. The permittivities were far better than guessing, but also missed the bars that were set beforehand: the static one through a few crystals with soft modes, and the electronic one narrowly.", "cell": {"method": "Both lattices are from r²SCAN+rVV10 in VASP, and the electrode is strained to fit the film. This is the pair's smallest fit, whose faces needn't be those that would grow. The learned potential PET-MAD, with D3's dispersion, relaxed 32 placings and chose the endings and how the two lie. r²SCAN+rVV10 in our DFT code then relaxed the stack to 0.01 eV/Å, within any symmetry that it nearly had, and with the electrode's last 3 Å held where that potential left it. The DFT runs have no spin. It wasn't searched for unstable modes, and nothing tests whether the two would react.", "film": {"bulk_lattice_lengths_A": [6.605, 6.605, 5.99], "atoms": 120, "thickness_between_outer_atoms_A": 22.8, "plane_at_the_interface_before_relaxing": "4 O"}, "electrode": {"bulk_lattice_lengths_A": [2.979, 2.979, 2.979], "atoms": 48, "thickness_between_outer_atoms_A": 10.1, "plane_at_the_interface_before_relaxing": "6 Ru", "strain_in_the_plane": "+4.5% and +0.5%"}, "shortest_distance_across": "2.04 Å, from the electrode's Ru to the film's O"}, "definitions": "The permittivity is along the film's normal. For a film of thickness t, 1/C per area is t/(ε ε₀) plus this one interface's inverse capacitance, and a capacitor's other interface adds its own. t counts from where the film would begin if all its atoms had the density of its middle, and each Å by which that plane is moved into the film adds 11.29/ε m²/F. A negative value only means that the film acts thinner than t. The added oxide thickness is the same quantity in Å of SiO₂. The electrode's imperfect screening is included. A small part of that, the Fermi level's rise within its bands, was worked out from its levels outside the program. Here t counts from 1.28 Å above the electrode's highest atom. Our DFT code's own output counts t from the input's dielectric_boundary, midway between the two sides, and lacks that small part, so it prints another value.", "with_relaxed_ions": {"method": "r²SCAN+rVV10, on 5×3 k-points with 0.15 eV of Gaussian smearing. A charged sheet over the film draws in 3×10¹² electrons per cm², and the values come from a straight line through the potential's change in the film. The ions relax in its field, at 0 K, with the film free along its normal and in shear but clamped in its plane. Constant forces cancel those that the first relaxation left.", "program": "Our DFT code (PAW, 500 eV)", "known_error": "The permittivity was a median of 4% from measurements at room temperature, on 39 crystals, but four of the five measured above 30 came out 18 to 110% too high. The inverse capacitance failed its check, and in trials on about 40 stacks a thicker film, a tighter relaxation or an electrode's finer k-mesh moved it by up to 0.8 m²/F, but for one that then fell into another structure.", "errors_from_the_lines_bend_and_any_leak_alone": {"permittivity": 0.007, "inverse_capacitance_m2_per_F": 0.006}, "static_permittivity": 12.4, "inverse_interface_capacitance_m2_per_F": 0.4, "added_oxide_thickness_A": 0.2}, "with_frozen_ions": {"method": "r²SCAN+rVV10, on 5×3 k-points with 0.15 eV of Gaussian smearing. A charged sheet over the film draws in 3×10¹² electrons per cm², and the values come from a straight line through the potential's change in the film. The ions are frozen.", "program": "Our DFT code (PAW, 500 eV)", "known_error": "The permittivity was 5% too high on average, against 36 measured crystals. This inverse capacitance wasn't compared with measurements. A k-mesh twice as fine moved it by up to 0.3 m²/F on ten electrodes. VASP repeated it within 0.5 on five of the six stacks that had a value in both codes.", "errors_from_the_lines_bend_and_any_leak_alone": {"permittivity": 0.003, "inverse_capacitance_m2_per_F": 0.02}, "electronic_permittivity": 3.83, "inverse_interface_capacitance_m2_per_F": -0.6, "added_oxide_thickness_A": -0.2}, "bulk_crystal": {"method": "The dielectric response of the film's bulk crystal in r²SCAN+rVV10, along the film's normal, at 0 K and in a fixed cell", "program": "our DFT code", "known_error": "Against measurements, the electronic value was 5% too high on average (41 crystals). The static one was a median of 5% off (43), but up to 60% too high where a mode is soft, and over three times too high in rutile.", "pressure_at_this_lattice_GPa": -0.2, "static_permittivity": 12.5, "electronic_permittivity": 3.83}, "structure": {"about": "As relaxed above. The first 120 atoms are the film's.", "cell_in_the_plane_A": [[3.233, 5.042], [-7.864, 5.042]], "symbols": "O O Zr Si O O O O Zr Si O O O O Zr Si O O O O Zr Si O O O O Zr Si O O O O Zr Si O O O O Zr Si O O O O Zr Si O O O O Zr Si O O O O Zr Si O O O O Zr Si O O O O Zr Si O O O O Zr Si O O O O Zr Si O O O O Zr Si O O O O Zr Si O O O O Zr Si O O O O Zr Si O O O O Zr Si O O O O Zr Si O O Al Ru Al Ru Al Ru Al Ru Al Ru Al Ru Al Ru Al Ru Al Ru Al Ru Al Ru Al Ru Al Ru Al Ru Al Ru Al Ru Al Ru Al Ru Al Ru Al Ru Al Ru Al Ru Al Ru Al Ru", "positions_A": "0.32 3.62 40.51; -4.86 6.48 40.51; -1.11 2.53 39.49; 0.50 5.05 39.72; -0.84 4.75 38.78; -3.70 5.35 38.78; -4.88 8.00 38.08; 0.34 2.11 38.08; -2.27 5.05 37.26; 1.66 2.53 37.23; 1.52 3.89 36.38; -6.06 6.21 36.38; -3.29 6.21 35.78; -1.25 3.90 35.78; 0.50 5.05 34.91; -1.11 2.53 34.91; -4.73 7.14 34.05; 0.19 2.97 34.05; -6.51 5.49 33.44; 1.98 4.62 33.44; 1.66 2.53 32.58; -2.27 5.05 32.58; -0.10 1.38 31.72; -4.44 8.73 31.72; 0.65 3.69 31.10; -5.19 6.42 31.10; -1.11 2.53 30.24; 0.51 5.05 30.24; -0.80 4.62 29.38; -3.74 5.49 29.38; -4.90 8.01 28.77; 0.36 2.09 28.77; -2.27 5.06 27.91; 1.66 2.53 27.91; 1.52 3.90 27.05; -6.05 6.21 27.05; -3.28 6.21 26.43; -1.26 3.90 26.44; -5.04 5.05 25.57; -1.11 2.53 25.58; -4.73 7.14 24.71; 0.19 2.97 24.71; -6.52 5.50 24.10; 1.97 4.62 24.10; 1.66 2.54 23.24; -2.26 5.05 23.24; -0.10 1.38 22.37; -4.44 8.73 22.39; 0.66 3.69 21.75; -5.20 6.42 21.77; -1.11 2.53 20.89; 0.51 5.06 20.88; -0.80 4.60 20.01; -3.74 5.51 20.06; -4.88 8.01 19.44; 0.33 2.17 19.39; -7.77 5.06 18.60; -6.18 7.59 18.55; 1.65 3.98 17.70; -6.06 6.13 17.83; -5.23 3.62 40.51; 0.69 6.48 40.51; -3.43 7.57 39.49; -5.04 5.05 39.72; -6.39 4.75 38.78; 1.85 5.35 38.78; -2.56 2.95 38.08; -1.98 7.15 38.08; 0.05 0.01 37.26; -0.65 7.57 37.23; -4.03 3.89 36.38; -0.51 6.21 36.38; -0.97 1.17 35.78; -3.57 8.94 35.78; -5.04 5.05 34.91; -3.43 7.57 34.91; -2.41 2.10 34.05; -2.12 8.01 34.05; -0.97 5.49 33.44; -3.57 4.62 33.44; -0.65 7.57 32.58; -4.58 10.10 32.58; -2.41 6.42 31.72; -2.12 3.69 31.72; -4.90 3.69 31.10; 0.36 6.42 31.10; -3.43 7.57 30.24; -5.04 5.05 30.24; -6.35 4.62 29.38; 1.81 5.49 29.38; -2.58 2.97 28.77; -1.96 7.14 28.77; -4.58 10.09 27.91; -0.65 7.58 27.91; -4.03 3.90 27.05; -0.51 6.21 27.05; -0.96 1.17 26.44; -3.57 8.94 26.43; 0.51 5.05 25.58; -3.43 7.58 25.57; -2.41 2.09 24.71; -2.12 8.01 24.71; -0.96 5.49 24.10; -3.57 4.61 24.10; -0.65 7.57 23.24; -4.59 10.10 23.24; -2.41 6.42 22.39; -2.12 3.69 22.37; -4.89 3.69 21.77; 0.35 6.42 21.75; -3.43 7.58 20.92; -5.04 5.06 20.92; -6.34 4.60 20.06; 1.81 5.51 20.01; -2.55 2.90 19.39; -1.97 7.14 19.43; -2.31 5.05 18.60; -0.67 7.57 18.55; -4.03 3.99 17.83; -0.63 6.14 17.70; -5.85 3.81 6.00; -4.73 8.42 7.20; -5.85 3.80 8.77; -4.72 8.42 10.20; -5.83 3.83 11.69; -4.71 8.40 13.10; -2.68 8.75 14.74; -4.96 8.58 15.97; -3.23 2.13 6.00; -2.11 6.74 7.20; -3.22 2.12 8.77; -2.13 6.75 10.20; -3.27 2.21 11.62; -2.14 6.77 13.10; 0.04 7.00 14.39; -1.88 6.59 15.97; -0.60 0.44 6.00; 0.51 5.06 7.20; -0.60 0.44 8.77; 0.51 5.06 10.21; -0.51 0.44 11.63; 0.51 5.06 12.92; -0.77 0.37 14.42; 0.51 5.06 16.12; -4.23 6.33 6.00; -6.35 5.90 7.20; -4.23 6.33 8.77; -6.33 5.89 10.19; -4.25 6.29 11.69; -6.34 5.89 13.30; -4.17 6.41 14.74; -6.90 6.28 15.98; -1.61 4.65 6.00; -3.73 4.22 7.20; -1.61 4.64 8.77; -3.75 4.24 10.19; -1.71 4.65 11.63; -3.74 4.23 13.30; -1.44 4.71 14.42; -3.18 3.84 15.98; 1.01 2.97 6.00; -1.11 2.54 7.20; 1.01 2.96 8.77; -1.11 2.54 10.19; 1.06 2.87 11.62; -1.11 2.54 13.06; 0.98 3.13 14.39; -1.11 2.54 15.93"}, "run_times": ["structure search with the learned potential PET-MAD and D3 (168 atoms): 407 s on 16 vCPUs (AMD EPYC).", "r²SCAN+rVV10 relaxation of the stack in our DFT code (168 atoms): 468 s on 32 vCPUs (AMD EPYC).", "r²SCAN+rVV10 gating of the stack with frozen ions in our DFT code (168 atoms): 493 s on 32 vCPUs (AMD EPYC).", "r²SCAN+rVV10 gating of the stack with relaxed ions in our DFT code (168 atoms): 1,257 s on 60 vCPUs (AMD EPYC).", "r²SCAN+rVV10 dielectric response of the bulk crystal in our DFT code (12 atoms): 70 s on 16 vCPUs (Intel Xeon)."]}